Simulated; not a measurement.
{"formula": "CsCuFeF6", "space_group": "P-1", "property": "magnetic ground state among collinear orders", "method": {"name": "r²SCAN+U (U = 3 eV on Cu and 2.5 eV on Fe)", "program": "dft", "known_error": "On oxides and halides with a U in our tests, it told rightly whether a magnet has a net moment or is an antiferromagnet in 158 of 184, missed measured ordered moments by 0.3 μB on average, and gave an order to 10 of 11 that really have none. Its competing phases and elements may have used any of our builds. Put on one zero, their energies agreed within 0.13 meV per atom in nine of ten, but about one magnetic run in fifty ended in another state."}, "notes": ["The moments are spins alone, and a site's is that within a sphere whose radius is about 0.4 of its atom's shortest bond.", "A label such as Cu2 counts that element's sites, in the structure's order.", "In our tests on five chlorides and bromides, the gap in r²SCAN with a U was up to 1.5 eV too narrow. We have tested no fluoride, whose gap may be several eV too narrow.", "Where Cu is beyond divalent, the gap and the moments can be false: r²SCAN with a U gave both to LaCuO₃, whose films are paramagnetic metals (Wang et al., arXiv:2504.07369, 2025).", "With a U, an order of the d orbitals can distort a crystal far more than it really does."], "caution": "Some of these results are doubtful; see the notes after them.", "values": {"magnetic_order": "antiferromagnetic", "kind_of_order_is_decided_in_this_method": true, "net_moment_μB_per_formula_unit": 0.0, "site_moments_μB": {"Cu2": [0.82, -0.82], "Cu1": [0.82, -0.82], "Fe1": [4.05, -4.05], "Fe2": [4.05, -4.05], "F3": [0.09, -0.09, 0.0], "F2": [0.1, -0.1], "F4": [0.11, -0.11, 0.08, -0.08], "F1": [0.1, -0.1, 0.08, -0.08], "F6": [0.06, -0.06]}, "list_of_orders": [{"order": "the ground state's order (spins opposed in half of the Cu–Cu pairs at 3.54 Å, half of the Cu–Fe pairs at 3.70 Å, all of the Fe–Fe pairs at 3.75 Å and half at 6.37 Å)", "energy_meV_per_magnetic_atom": -27}, {"order": "spins opposed in none of the Cu–Cu pairs at 3.54 Å, half of the Cu–Fe pairs at 3.70 Å, all of the Fe–Fe pairs at 3.75 Å and all at 6.37 Å", "energy_meV_per_magnetic_atom": -23}, {"order": "spins opposed in none of the Cu–Cu pairs at 3.54 Å, half of the Cu–Fe pairs at 3.70 Å, all of the Fe–Fe pairs at 3.75 Å and none at 6.37 Å", "energy_meV_per_magnetic_atom": -22}, {"order": "Cu opposed to Fe (spins opposed in none of the Cu–Cu pairs at 3.54 Å, all of the Cu–Fe pairs at 3.70 Å, none of the Fe–Fe pairs at 3.75 Å and none at 6.37 Å)", "energy_meV_per_magnetic_atom": -10.4}, {"order": "parallel spins", "energy_meV_per_magnetic_atom": 0}]}, "structure": {"cell": {"a": 7.094, "b": 7.315, "c": 7.435, "alpha": 91.76, "beta": 118.18, "gamma": 118.63}, "sites": [["Cs", "2i", 0.2495, 0.6331, 0.3645], ["Cu", "1a", 0, 0, 0], ["Cu", "1d", 0.5, 0, 0], ["Fe", "1b", 0, 0, 0.5], ["Fe", "1e", 0.5, 0.5, 0], ["F", "2i", 0.1425, 0.0784, 0.3276], ["F", "2i", 0.2395, 0.9243, 0.6591], ["F", "2i", 0.2498, 0.9371, 0.0635], ["F", "2i", 0.2523, 0.3334, 0.0675], ["F", "2i", 0.2527, 0.3113, 0.6947], ["F", "2i", 0.3647, 0.6805, 0.9315]], "relaxed_in": "r²SCAN+U (U = 3 eV on Cu and 2.5 eV on Fe)", "starting_structure": "a calculated one from the Materials Project"}, "ground_state": {"method": "r²SCAN+U", "program": "dft", "energy_above_hull_meV_per_atom": 0}, "notes_on_the_results": {"notes": ["By their coarse meshes of k-points, the list's energies can be several meV off.", "The crystal's relaxation began in space group Imma with 18 atoms in the primitive cell, and didn't keep that symmetry.", "Spins are parallel out to 3.54 Å, and opposed in all of the Cu1–Cu2 pairs at 3.56 Å and in all of the Cu2–Fe2 pairs at 3.66 Å. The pairs that F bridges at over 140° are Fe–F–Fe at 3.75 Å (143 to 144°), all opposed.", "This is the lowest state found from 16 collinear starts. The list's distances and energies, per Cu or Fe atom, are from rougher runs with fewer k-points, on the structure relaxed from parallel spins. With the two compared states relaxed and with the full k-points, this state lies 30 meV per Cu or Fe atom below parallel spins. The list leaves out further states, from −21 up.", "The electrons with a U may settle in several states, and this is the lowest that a search found in this cell. The orbitals with a U have less symmetry than the starting structure, and the atoms were free to follow."]}}